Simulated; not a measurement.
{"material": "amorphous Ta₀.₆Sc₀.₄O₂.₁ on GaN", "family": "amorphous insulators on GaN and silicon carbide", "design": {"channel": "GaN", "host": "Ta", "guest": "Sc", "share": 0.4, "nitrogen": 0}, "what": "one periodic stack of amorphous Ta₀.₆Sc₀.₄O₂.₁ and GaN(0001), with two interfaces", "formula": "Ga120Sc14Ta20H18N120O80", "method": "Quenched from the melt with the learned potential PET-MAD, and partly relaxed in r²SCAN with the channel's inner planes held. The barriers use this stack's line-up, HSE06 edges for the channel, and dielectric-dependent PBE0 edges for the vibrating glass. The channel is two mirrored halves, whose backs are capped with hydrogen and face each other across a gap.", "check_against_measurements": {"summary": "Barriers for holes were compared with 18 photoemission values from three groups, mostly of simple oxides on GaN. A change of insulator within one group's values was 0.63 eV off, against 1.03 eV for predicting no change, but among the metal oxides alone it was hardly better than predicting no change. Barriers for electrons failed the same check (1.6 eV off, no better than no change), and oxynitrides, the interface's own dipole and the other properties are unchecked.", "properties": {"barrier for holes": {"bar": "missed, with an error in a change of 0.63 eV, where 0.5 was allowed and predicting no change gives 1.03", "least_change_taken_as_resolved": "0.65 eV"}}, "failed": {"barrier for electrons": "an error in a change of 1.63 eV, against a bar of 0.50 and 1.60 for predicting no change"}}, "known_limit": "Against 12 measured cases on GaN and SiC, ten of this method's conduction edges were within about 0.8 eV, as often high as low. MgO's was about 3 eV too low, and that of an oxide of Al and Ti 1.5 eV too high. So a change in the barrier for electrons between insulators was no better than predicting none.", "caveats": ["By our own rule, a cell is partly crystallised if its cations' strongest Bragg peak is over half a perfect crystal's. Glassy ones have 0.15 to 0.4 of it, and some lie between.", "The hybrid's gaps of these glasses can miss those of real films by about 2 eV either way. Silica's is 9.9 eV against a measured 8.9 (Afanas'ev and Stesmans, 2000), and MgO's barriers on GaN are 2.3 eV for holes and 0.1 for electrons, against a measured 1.2 and 2.8 (Supardan and colleagues, 2019)."], "against_photoemission": "This very pair wasn't compared. In the check's Ta₂O₅ on GaN, the insulator's conduction edge over the channel's valence edge is 0.78 eV above one group's measured value, and the barrier for holes is 0.44 eV above one group's measured value. This design may miss by another amount.", "quench_ps": 13.8, "partly_crystallised": false, "strongest_bragg_peak_of_the_cations": 0.241, "barriers_ev": {"electrons": 1.03, "holes": 1.701}, "r2scan_gap_at_one_k_point_ev": 2.196, "largest_force_left_ev_angstrom": 0.09, "structure_from_learned_potential": {"lattice_angstrom": [[9.567, 5.524, 0.0], [-9.567, 5.524, 0.0], [0.0, 0.0, 46.278]], "sites_fractional": [["Ga", 0.0035, 0.5009, 0.6048], ["Ga", 0.1663, 0.8323, 0.605], ["Ga", 0.0017, 0.9993, 0.6064], ["Ga", 0.1678, 0.3339, 0.6066], ["Ga", 0.3363, 0.669, 0.605], ["Ga", 0.3343, 0.1674, 0.6073], ["Ga", 0.5004, 0.5016, 0.605], ["Ga", 0.6676, 0.835, 0.6068], ["Ga", 0.5032, 0.0026, 0.6063], ["Ga", 0.6666, 0.3342, 0.6049], ["Ga", 0.8383, 0.6712, 0.6073], ["Ga", 0.8337, 0.1693, 0.6052], ["N", 0.1694, 0.6686, 0.5911], ["N", 0.3342, 0.001, 0.593], ["N", 0.1677, 0.1668, 0.5929], ["N", 0.3336, 0.5006, 0.5923], ["N", 0.5013, 0.8364, 0.5917], ["N", 0.4992, 0.333, 0.5919], ["N", 0.6698, 0.6678, 0.5927], ["N", 0.8364, 0.0028, 0.593], ["N", 0.6672, 0.1684, 0.5916], ["N", 0.8353, 0.5022, 0.5929], ["N", 0.001, 0.8331, 0.5917], ["N", 0.0025, 0.3332, 0.5918], ["Ga", 0.1673, 0.6672, 0.5497], ["Ga", 0.3337, 0.0004, 0.5506], ["Ga", 0.1669, 0.1665, 0.5506], ["Ga", 0.3331, 0.4999, 0.5501], ["Ga", 0.5003, 0.834, 0.5501], ["Ga", 0.4995, 0.3328, 0.55], ["Ga", 0.6675, 0.6671, 0.5505], ["Ga", 0.8338, 0.0002, 0.5506], ["Ga", 0.6665, 0.1666, 0.5498], ["Ga", 0.8337, 0.5008, 0.5504], ["Ga", 0.9998, 0.833, 0.55], ["Ga", 0.0006, 0.3332, 0.55], ["N", 0.0, 0.5, 0.5363], ["N", 0.1667, 0.8333, 0.5363], ["N", 0.0, 0.0, 0.5363], ["N", 0.1667, 0.3333, 0.5363], ["N", 0.3333, 0.6667, 0.5363], ["N", 0.3333, 0.1667, 0.5363], ["N", 0.5, 0.5, 0.5363], ["N", 0.6667, 0.8333, 0.5363], ["N", 0.5, 0.0, 0.5363], ["N", 0.6667, 0.3333, 0.5363], ["N", 0.8333, 0.6667, 0.5363], ["N", 0.8333, 0.1667, 0.5363], ["Ga", 0.0, 0.5, 0.494], ["Ga", 0.1667, 0.8333, 0.494], ["Ga", 0.0, 0.0, 0.494], ["Ga", 0.1667, 0.3333, 0.494], ["Ga", 0.3333, 0.6667, 0.494], ["Ga", 0.3333, 0.1667, 0.494], ["Ga", 0.5, 0.5, 0.494], ["Ga", 0.6667, 0.8333, 0.494], ["Ga", 0.5, 0.0, 0.494], ["Ga", 0.6667, 0.3333, 0.494], ["Ga", 0.8333, 0.6667, 0.494], ["Ga", 0.8333, 0.1667, 0.494], ["N", 0.1667, 0.6667, 0.4802], ["N", 0.3333, 1.0, 0.4802], ["N", 0.1667, 0.1667, 0.4802], ["N", 0.3333, 0.5, 0.4802], ["N", 0.5, 0.8333, 0.4802], ["N", 0.5, 0.3333, 0.4802], ["N", 0.6667, 0.6667, 0.4802], ["N", 0.8333, 1.0, 0.4802], ["N", 0.6667, 0.1667, 0.4802], ["N", 0.8333, 0.5, 0.4802], ["N", 0.0, 0.8333, 0.4802], ["N", 1.0, 0.3333, 0.4802], ["Ga", 0.1667, 0.6667, 0.4379], ["Ga", 0.3333, 1.0, 0.4379], ["Ga", 0.1667, 0.1667, 0.4379], ["Ga", 0.3333, 0.5, 0.4379], ["Ga", 0.5, 0.8333, 0.4379], ["Ga", 0.5, 0.3333, 0.4379], ["Ga", 0.6667, 0.6667, 0.4379], ["Ga", 0.8333, 1.0, 0.4379], ["Ga", 0.6667, 0.1667, 0.4379], ["Ga", 0.8333, 0.5, 0.4379], ["Ga", 0.0, 0.8333, 0.4379], ["Ga", 1.0, 0.3333, 0.4379], ["N", 0.0, 0.5, 0.4241], ["N", 0.1667, 0.8333, 0.4241], ["N", 0.0, 0.0, 0.4241], ["N", 0.1667, 0.3333, 0.4241], ["N", 0.3333, 0.6667, 0.4241], ["N", 0.3333, 0.1667, 0.4241], ["N", 0.5, 0.5, 0.4241], ["N", 0.6667, 0.8333, 0.4241], ["N", 0.5, 0.0, 0.4241], ["N", 0.6667, 0.3333, 0.4241], ["N", 0.8333, 0.6667, 0.4241], ["N", 0.8333, 0.1667, 0.4241], ["Ga", 0.0, 0.5, 0.3818], ["Ga", 0.1667, 0.8333, 0.3818], ["Ga", 0.0, 0.0, 0.3818], ["Ga", 0.1667, 0.3333, 0.3818], ["Ga", 0.3333, 0.6667, 0.3818], ["Ga", 0.3333, 0.1667, 0.3818], ["Ga", 0.5, 0.5, 0.3818], ["Ga", 0.6667, 0.8333, 0.3818], ["Ga", 0.5, 0.0, 0.3818], ["Ga", 0.6667, 0.3333, 0.3818], ["Ga", 0.8333, 0.6667, 0.3818], ["Ga", 0.8333, 0.1667, 0.3818], ["N", 0.1667, 0.6667, 0.368], ["N", 0.3333, 1.0, 0.368], ["N", 0.1667, 0.1667, 0.368], ["N", 0.3333, 0.5, 0.368], ["N", 0.5, 0.8333, 0.368], ["N", 0.5, 0.3333, 0.368], ["N", 0.6667, 0.6667, 0.368], ["N", 0.8333, 1.0, 0.368], ["N", 0.6667, 0.1667, 0.368], ["N", 0.8333, 0.5, 0.368], ["N", 0.0, 0.8333, 0.368], ["N", 1.0, 0.3333, 0.368], ["H", 0.3333, 1.0, 0.3459], ["H", 0.1667, 0.1667, 0.3459], ["H", 0.3333, 0.5, 0.3459], ["H", 0.5, 0.8333, 0.3459], ["H", 0.6667, 0.6667, 0.3459], ["H", 0.6667, 0.1667, 0.3459], ["H", 0.8333, 0.5, 0.3459], ["H", 0.0, 0.8333, 0.3459], ["H", 1.0, 0.3333, 0.3459], ["Ga", 0.9941, 0.4979, 0.0014], ["Ga", 0.1549, 0.8279, 0.0], ["Ga", 0.996, 0.9966, 0.9986], ["Ga", 0.1633, 0.3321, 0.0016], ["Ga", 0.3274, 0.6618, 0.9993], ["Ga", 0.3322, 0.167, 0.0009], ["Ga", 0.4946, 0.497, 0.0016], ["Ga", 0.6618, 0.8316, 0.9982], ["Ga", 0.4892, 0.9916, 0.9987], ["Ga", 0.6608, 0.3312, 0.9993], ["Ga", 0.8265, 0.6656, 0.0019], ["Ga", 0.8285, 0.1628, 0.9993], ["N", 0.1602, 0.6638, 0.0142], ["N", 0.3252, 0.9952, 0.0128], ["N", 0.164, 0.1648, 0.0142], ["N", 0.3287, 0.4982, 0.0144], ["N", 0.4941, 0.8292, 0.0137], ["N", 0.4976, 0.3314, 0.0151], ["N", 0.6606, 0.6662, 0.0138], ["N", 0.8307, 0.9986, 0.0132], ["N", 0.6593, 0.1617, 0.0122], ["N", 0.8268, 0.4962, 0.0141], ["N", 0.9939, 0.8317, 0.0146], ["N", 0.9934, 0.3308, 0.0138], ["Ga", 0.1664, 0.6666, 0.0561], ["Ga", 0.3326, 0.9992, 0.0556], ["Ga", 0.1662, 0.1659, 0.056], ["Ga", 0.3329, 0.5003, 0.0563], ["Ga", 0.4996, 0.8328, 0.0555], ["Ga", 0.5, 0.333, 0.0565], ["Ga", 0.6659, 0.6674, 0.056], ["Ga", 0.8333, 0.9996, 0.0554], ["Ga", 0.6656, 0.1659, 0.0552], ["Ga", 0.8322, 0.4992, 0.0562], ["Ga", 0.9999, 0.8339, 0.0563], ["Ga", 0.9989, 0.3327, 0.0562], ["N", 0.0, 0.5, 0.07], ["N", 0.1667, 0.8333, 0.07], ["N", 0.0, 0.0, 0.07], ["N", 0.1667, 0.3333, 0.07], ["N", 0.3333, 0.6667, 0.07], ["N", 0.3333, 0.1667, 0.07], ["N", 0.5, 0.5, 0.07], ["N", 0.6667, 0.8333, 0.07], ["N", 0.5, 0.0, 0.07], ["N", 0.6667, 0.3333, 0.07], ["N", 0.8333, 0.6667, 0.07], ["N", 0.8333, 0.1667, 0.07], ["Ga", 0.0, 0.5, 0.1122], ["Ga", 0.1667, 0.8333, 0.1122], ["Ga", 0.0, 0.0, 0.1122], ["Ga", 0.1667, 0.3333, 0.1122], ["Ga", 0.3333, 0.6667, 0.1122], ["Ga", 0.3333, 0.1667, 0.1122], ["Ga", 0.5, 0.5, 0.1122], ["Ga", 0.6667, 0.8333, 0.1122], ["Ga", 0.5, 0.0, 0.1122], ["Ga", 0.6667, 0.3333, 0.1122], ["Ga", 0.8333, 0.6667, 0.1122], ["Ga", 0.8333, 0.1667, 0.1122], ["N", 0.1667, 0.6667, 0.1261], ["N", 0.3333, 1.0, 0.1261], ["N", 0.1667, 0.1667, 0.1261], ["N", 0.3333, 0.5, 0.1261], ["N", 0.5, 0.8333, 0.1261], ["N", 0.5, 0.3333, 0.1261], ["N", 0.6667, 0.6667, 0.1261], ["N", 0.8333, 1.0, 0.1261], ["N", 0.6667, 0.1667, 0.1261], ["N", 0.8333, 0.5, 0.1261], ["N", 0.0, 0.8333, 0.1261], ["N", 1.0, 0.3333, 0.1261], ["Ga", 0.1667, 0.6667, 0.1684], ["Ga", 0.3333, 1.0, 0.1684], ["Ga", 0.1667, 0.1667, 0.1684], ["Ga", 0.3333, 0.5, 0.1684], ["Ga", 0.5, 0.8333, 0.1684], ["Ga", 0.5, 0.3333, 0.1684], ["Ga", 0.6667, 0.6667, 0.1684], ["Ga", 0.8333, 1.0, 0.1684], ["Ga", 0.6667, 0.1667, 0.1684], ["Ga", 0.8333, 0.5, 0.1684], ["Ga", 0.0, 0.8333, 0.1684], ["Ga", 1.0, 0.3333, 0.1684], ["N", 0.0, 0.5, 0.1822], ["N", 0.1667, 0.8333, 0.1822], ["N", 0.0, 0.0, 0.1822], ["N", 0.1667, 0.3333, 0.1822], ["N", 0.3333, 0.6667, 0.1822], ["N", 0.3333, 0.1667, 0.1822], ["N", 0.5, 0.5, 0.1822], ["N", 0.6667, 0.8333, 0.1822], ["N", 0.5, 0.0, 0.1822], ["N", 0.6667, 0.3333, 0.1822], ["N", 0.8333, 0.6667, 0.1822], ["N", 0.8333, 0.1667, 0.1822], ["Ga", 0.0, 0.5, 0.2245], ["Ga", 0.1667, 0.8333, 0.2245], ["Ga", 0.0, 0.0, 0.2245], ["Ga", 0.1667, 0.3333, 0.2245], ["Ga", 0.3333, 0.6667, 0.2245], ["Ga", 0.3333, 0.1667, 0.2245], ["Ga", 0.5, 0.5, 0.2245], ["Ga", 0.6667, 0.8333, 0.2245], ["Ga", 0.5, 0.0, 0.2245], ["Ga", 0.6667, 0.3333, 0.2245], ["Ga", 0.8333, 0.6667, 0.2245], ["Ga", 0.8333, 0.1667, 0.2245], ["N", 0.1667, 0.6667, 0.2383], ["N", 0.3333, 1.0, 0.2383], ["N", 0.1667, 0.1667, 0.2383], ["N", 0.3333, 0.5, 0.2383], ["N", 0.5, 0.8333, 0.2383], ["N", 0.5, 0.3333, 0.2383], ["N", 0.6667, 0.6667, 0.2383], ["N", 0.8333, 1.0, 0.2383], ["N", 0.6667, 0.1667, 0.2383], ["N", 0.8333, 0.5, 0.2383], ["N", 0.0, 0.8333, 0.2383], ["N", 1.0, 0.3333, 0.2383], ["H", 0.3333, 1.0, 0.2604], ["H", 0.1667, 0.1667, 0.2604], ["H", 0.3333, 0.5, 0.2604], ["H", 0.5, 0.8333, 0.2604], ["H", 0.6667, 0.6667, 0.2604], ["H", 0.6667, 0.1667, 0.2604], ["H", 0.8333, 0.5, 0.2604], ["H", 0.0, 0.8333, 0.2604], ["H", 1.0, 0.3333, 0.2604], ["O", 0.114, 0.6787, 0.9101], ["Ta", 0.7364, 0.2601, 0.8829], ["Ta", 0.9077, 0.2154, 0.7664], ["O", 0.0805, 0.2345, 0.9079], ["Ta", 0.8569, 0.7734, 0.8267], ["O", 0.249, 0.3141, 0.7082], ["Sc", 0.1651, 0.1677, 0.9426], ["O", 0.5398, 0.8279, 0.8499], ["O", 0.1726, 0.3265, 0.6469], ["O", 0.8705, 0.5345, 0.7467], ["O", 0.5657, 0.5098, 0.9101], ["O", 0.3547, 0.1953, 0.7445], ["O", 0.6649, 0.8567, 0.9595], ["Sc", 0.9946, 0.3495, 0.8288], ["O", 0.4544, 0.7489, 0.7702], ["O", 0.0982, 0.5318, 0.8517], ["O", 0.6634, 0.3409, 0.6455], ["O", 0.3045, 0.8443, 0.8522], ["Sc", 0.9858, 0.5944, 0.8756], ["O", 0.1291, 0.7929, 0.9596], ["O", 0.1006, 0.2708, 0.8479], ["Ta", 0.0006, 0.8466, 0.6741], ["O", 0.2414, 0.1545, 0.8527], ["Sc", 0.6501, 0.9981, 0.9413], ["O", 0.5167, 0.1646, 0.6948], ["O", 0.1347, 0.5098, 0.6931], ["O", 0.9342, 0.159, 0.8035], ["O", 0.0037, 0.963, 0.6451], ["O", 0.1008, 0.4356, 0.7915], ["Ta", 0.1835, 0.8552, 0.821], ["O", 0.3302, 0.8262, 0.6875], ["O", 0.7035, 0.7739, 0.8038], ["Ta", 0.549, 0.7999, 0.8052], ["O", 0.7367, 0.6611, 0.8569], ["O", 0.5786, 0.2972, 0.8047], ["O", 0.0215, 0.6694, 0.6928], ["O", 0.906, 0.9441, 0.843], ["O", 0.6086, 0.309, 0.9012], ["O", 0.0443, 0.513, 0.6432], ["Sc", 0.0638, 0.1028, 0.8228], ["O", 0.199, 0.739, 0.7958], ["O", 0.16, 0.819, 0.6458], ["Sc", 0.3347, 0.3277, 0.6684], ["O", 0.3151, 0.4863, 0.8791], ["O", 0.9688, 0.3501, 0.7369], ["O", 0.1671, 0.9693, 0.6919], ["O", 0.3003, 0.6501, 0.9606], ["O", 0.5936, 0.4477, 0.7559], ["O", 0.36, 0.6368, 0.8174], ["Ta", 0.5012, 0.3505, 0.9384], ["O", 0.5165, 0.0274, 0.6464], ["Ta", 0.1821, 0.667, 0.6677], ["Ta", 0.7338, 0.4406, 0.7774], ["Ta", 0.2256, 0.2947, 0.8807], ["O", 0.8112, 0.5976, 0.801], ["Ta", 0.2544, 0.6006, 0.7775], ["O", 0.4705, 0.9677, 0.9583], ["O", 0.3468, 0.1904, 0.9606], ["O", 0.0501, 0.907, 0.8052], ["O", 0.6531, 0.0643, 0.8974], ["O", 0.9707, 0.4869, 0.9592], ["O", 0.4843, 0.473, 0.9623], ["O", 0.0659, 0.1865, 0.7561], ["Sc", 0.0141, 0.3156, 0.6718], ["O", 0.3293, 0.2564, 0.9096], ["O", 0.3125, 0.4795, 0.7583], ["O", 0.8244, 0.3156, 0.7907], ["Ta", 0.3948, 0.2299, 0.824], ["Sc", 0.524, 0.8455, 0.6714], ["O", 0.338, 0.6834, 0.645], ["Ta", 0.6917, 0.2068, 0.6711], ["Sc", 0.2999, 0.6347, 0.8589], ["Ta", 0.0011, 0.5277, 0.7222], ["O", 0.6187, 0.8081, 0.7039], ["O", 0.9374, 0.1333, 0.6913], ["Sc", 0.6594, 0.1716, 0.8167], ["O", 0.4104, 0.8216, 0.9015], ["O", 0.844, 0.6736, 0.6483], ["Sc", 0.3416, 0.0088, 0.672], ["O", 0.8423, 0.666, 0.9625], ["O", 0.0155, 0.7453, 0.8459], ["O", 0.6511, 0.8362, 0.6447], ["O", 0.6631, 0.2633, 0.7475], ["O", 0.6751, 0.0447, 0.69], ["O", 0.334, 0.039, 0.8129], ["O", 0.7889, 0.0458, 0.7474], ["Ta", 0.252, 0.296, 0.7476], ["O", 0.1402, 0.3169, 0.962], ["O", 0.8479, 0.5912, 0.906], ["Ta", 0.4921, 0.9411, 0.8706], ["Ta", 0.9629, 0.637, 0.9401], ["O", 0.6382, 0.3351, 0.9594], ["Sc", 0.9912, 0.3233, 0.9388], ["Ta", 0.6491, 0.4888, 0.8778], ["O", 0.334, 0.1678, 0.6475], ["Ta", 0.7895, 0.9726, 0.7093], ["O", 0.8828, 0.8636, 0.7011], ["O", 0.5437, 0.4133, 0.6975], ["O", 0.804, 0.2177, 0.8478], ["O", 0.9024, 0.3572, 0.9025], ["O", 0.1611, 0.6275, 0.745], ["O", 0.5373, 0.1227, 0.8543], ["Sc", 0.6662, 0.5108, 0.6644], ["O", 0.7817, 0.4331, 0.8598], ["O", 0.6029, 0.9865, 0.8019], ["O", 0.8236, 0.1704, 0.9581], ["O", 0.8351, 0.3551, 0.6915], ["Sc", 0.2962, 0.7891, 0.939], ["O", 0.2868, 0.2584, 0.7979], ["O", 0.8309, 0.2108, 0.6443], ["Ta", 0.5328, 0.288, 0.7279], ["O", 0.4961, 0.4844, 0.645], ["O", 0.4929, 0.3843, 0.8524], ["O", 0.024, 0.0039, 0.96]]}, "structure_after_r2scan": {"lattice_angstrom": [[9.567, 5.524, 0.0], [-9.567, 5.524, 0.0], [0.0, 0.0, 46.278]], "sites_fractional": [["Ga", 0.0056, 0.5033, 0.6049], ["Ga", 0.1686, 0.8347, 0.6049], ["Ga", 0.0034, 0.0013, 0.6065], ["Ga", 0.168, 0.3351, 0.6061], ["Ga", 0.3388, 0.6712, 0.6048], ["Ga", 0.3358, 0.1682, 0.6068], ["Ga", 0.501, 0.5014, 0.6064], ["Ga", 0.6695, 0.8365, 0.6075], ["Ga", 0.5052, 0.0045, 0.6064], ["Ga", 0.6684, 0.3363, 0.6045], ["Ga", 0.8415, 0.6738, 0.6072], ["Ga", 0.8353, 0.1707, 0.6047], ["N", 0.1717, 0.6709, 0.5912], ["N", 0.3364, 0.0023, 0.5929], ["N", 0.1692, 0.1685, 0.5928], ["N", 0.3357, 0.5021, 0.5926], ["N", 0.5042, 0.8385, 0.592], ["N", 0.5007, 0.3349, 0.5921], ["N", 0.6705, 0.668, 0.5935], ["N", 0.8377, 0.0037, 0.5931], ["N", 0.6686, 0.1701, 0.5915], ["N", 0.8377, 0.5046, 0.5928], ["N", 0.0034, 0.8357, 0.5918], ["N", 0.0038, 0.3357, 0.5916], ["Ga", 0.1675, 0.6675, 0.5497], ["Ga", 0.3341, 0.0005, 0.5505], ["Ga", 0.1669, 0.1667, 0.5505], ["Ga", 0.3337, 0.5001, 0.5502], ["Ga", 0.5009, 0.8345, 0.5502], ["Ga", 0.4996, 0.3334, 0.5501], ["Ga", 0.6673, 0.6669, 0.5509], ["Ga", 0.8339, 0.0002, 0.5506], ["Ga", 0.6665, 0.1667, 0.5497], ["Ga", 0.8341, 0.5012, 0.5503], ["Ga", 0.0001, 0.8333, 0.5499], ["Ga", 0.0008, 0.3336, 0.5498], ["N", 0.0, 0.5, 0.5363], ["N", 0.1667, 0.8333, 0.5363], ["N", 0.0, 0.0, 0.5363], ["N", 0.1667, 0.3333, 0.5363], ["N", 0.3333, 0.6667, 0.5363], ["N", 0.3333, 0.1667, 0.5363], ["N", 0.5, 0.5, 0.5363], ["N", 0.6667, 0.8333, 0.5363], ["N", 0.5, 0.0, 0.5363], ["N", 0.6667, 0.3333, 0.5363], ["N", 0.8333, 0.6667, 0.5363], ["N", 0.8333, 0.1667, 0.5363], ["Ga", 0.0, 0.5, 0.494], ["Ga", 0.1667, 0.8333, 0.494], ["Ga", 0.0, 0.0, 0.494], ["Ga", 0.1667, 0.3333, 0.494], ["Ga", 0.3333, 0.6667, 0.494], ["Ga", 0.3333, 0.1667, 0.494], ["Ga", 0.5, 0.5, 0.494], ["Ga", 0.6667, 0.8333, 0.494], ["Ga", 0.5, 0.0, 0.494], ["Ga", 0.6667, 0.3333, 0.494], ["Ga", 0.8333, 0.6667, 0.494], ["Ga", 0.8333, 0.1667, 0.494], ["N", 0.1667, 0.6667, 0.4802], ["N", 0.3333, 1.0, 0.4802], ["N", 0.1667, 0.1667, 0.4802], ["N", 0.3333, 0.5, 0.4802], ["N", 0.5, 0.8333, 0.4802], ["N", 0.5, 0.3333, 0.4802], ["N", 0.6667, 0.6667, 0.4802], ["N", 0.8333, 1.0, 0.4802], ["N", 0.6667, 0.1667, 0.4802], ["N", 0.8333, 0.5, 0.4802], ["N", 0.0, 0.8333, 0.4802], ["N", 1.0, 0.3333, 0.4802], ["Ga", 0.1667, 0.6667, 0.4379], ["Ga", 0.3333, 1.0, 0.4379], ["Ga", 0.1667, 0.1667, 0.4379], ["Ga", 0.3333, 0.5, 0.4379], ["Ga", 0.5, 0.8333, 0.4379], ["Ga", 0.5, 0.3333, 0.4379], ["Ga", 0.6667, 0.6667, 0.4379], ["Ga", 0.8333, 1.0, 0.4379], ["Ga", 0.6667, 0.1667, 0.4379], ["Ga", 0.8333, 0.5, 0.4379], ["Ga", 0.0, 0.8333, 0.4379], ["Ga", 1.0, 0.3333, 0.4379], ["N", 0.0, 0.5, 0.4241], ["N", 0.1667, 0.8333, 0.4241], ["N", 0.0, 0.0, 0.4241], ["N", 0.1667, 0.3333, 0.4241], ["N", 0.3333, 0.6667, 0.4241], ["N", 0.3333, 0.1667, 0.4241], ["N", 0.5, 0.5, 0.4241], ["N", 0.6667, 0.8333, 0.4241], ["N", 0.5, 0.0, 0.4241], ["N", 0.6667, 0.3333, 0.4241], ["N", 0.8333, 0.6667, 0.4241], ["N", 0.8333, 0.1667, 0.4241], ["Ga", 0.0, 0.5, 0.3818], ["Ga", 0.1667, 0.8333, 0.3818], ["Ga", 0.0, 0.0, 0.3818], ["Ga", 0.1667, 0.3333, 0.3818], ["Ga", 0.3333, 0.6667, 0.3818], ["Ga", 0.3333, 0.1667, 0.3818], ["Ga", 0.5, 0.5, 0.3818], ["Ga", 0.6667, 0.8333, 0.3818], ["Ga", 0.5, 0.0, 0.3818], ["Ga", 0.6667, 0.3333, 0.3818], ["Ga", 0.8333, 0.6667, 0.3818], ["Ga", 0.8333, 0.1667, 0.3818], ["N", 0.1667, 0.6667, 0.368], ["N", 0.3333, 1.0, 0.368], ["N", 0.1667, 0.1667, 0.368], ["N", 0.3333, 0.5, 0.368], ["N", 0.5, 0.8333, 0.368], ["N", 0.5, 0.3333, 0.368], ["N", 0.6667, 0.6667, 0.368], ["N", 0.8333, 1.0, 0.368], ["N", 0.6667, 0.1667, 0.368], ["N", 0.8333, 0.5, 0.368], ["N", 0.0, 0.8333, 0.368], ["N", 1.0, 0.3333, 0.368], ["H", 0.3333, 1.0, 0.3459], ["H", 0.1667, 0.1667, 0.3459], ["H", 0.3333, 0.5, 0.3459], ["H", 0.5, 0.8333, 0.3459], ["H", 0.6667, 0.6667, 0.3459], ["H", 0.6667, 0.1667, 0.3459], ["H", 0.8333, 0.5, 0.3459], ["H", 0.0, 0.8333, 0.3459], ["H", 1.0, 0.3333, 0.3459], ["Ga", 0.9964, 0.4973, 0.0018], ["Ga", 0.159, 0.8291, 0.0005], ["Ga", 0.9983, 0.9969, 0.9991], ["Ga", 0.1651, 0.3317, 0.0014], ["Ga", 0.3308, 0.6638, 0.9994], ["Ga", 0.3348, 0.1673, 0.0014], ["Ga", 0.4966, 0.4972, 0.0017], ["Ga", 0.6638, 0.8325, 0.9983], ["Ga", 0.4939, 0.9936, 0.9992], ["Ga", 0.6631, 0.3311, 0.0002], ["Ga", 0.8299, 0.6655, 0.0019], ["Ga", 0.8291, 0.1617, 0.9988], ["N", 0.1627, 0.664, 0.0142], ["N", 0.3285, 0.9959, 0.0132], ["N", 0.1664, 0.1653, 0.0143], ["N", 0.3305, 0.4985, 0.0142], ["N", 0.497, 0.8302, 0.014], ["N", 0.4998, 0.3322, 0.0154], ["N", 0.6635, 0.6663, 0.0135], ["N", 0.8327, 0.999, 0.0132], ["N", 0.6626, 0.1627, 0.0127], ["N", 0.8295, 0.4963, 0.0144], ["N", 0.9967, 0.8317, 0.0147], ["N", 0.995, 0.3297, 0.0136], ["Ga", 0.1667, 0.6666, 0.0561], ["Ga", 0.333, 0.9993, 0.0558], ["Ga", 0.1665, 0.1661, 0.0561], ["Ga", 0.333, 0.5003, 0.0562], ["Ga", 0.4999, 0.8329, 0.0556], ["Ga", 0.5002, 0.3332, 0.0567], ["Ga", 0.6662, 0.6675, 0.0559], ["Ga", 0.8334, 0.9998, 0.0554], ["Ga", 0.6661, 0.1659, 0.0554], ["Ga", 0.8326, 0.4993, 0.0563], ["Ga", 0.0001, 0.8339, 0.0563], ["Ga", 0.9988, 0.3323, 0.0561], ["N", 0.0, 0.5, 0.07], ["N", 0.1667, 0.8333, 0.07], ["N", 0.0, 0.0, 0.07], ["N", 0.1667, 0.3333, 0.07], ["N", 0.3333, 0.6667, 0.07], ["N", 0.3333, 0.1667, 0.07], ["N", 0.5, 0.5, 0.07], ["N", 0.6667, 0.8333, 0.07], ["N", 0.5, 0.0, 0.07], ["N", 0.6667, 0.3333, 0.07], ["N", 0.8333, 0.6667, 0.07], ["N", 0.8333, 0.1667, 0.07], ["Ga", 0.0, 0.5, 0.1122], ["Ga", 0.1667, 0.8333, 0.1122], ["Ga", 0.0, 0.0, 0.1122], ["Ga", 0.1667, 0.3333, 0.1122], ["Ga", 0.3333, 0.6667, 0.1122], ["Ga", 0.3333, 0.1667, 0.1122], ["Ga", 0.5, 0.5, 0.1122], ["Ga", 0.6667, 0.8333, 0.1122], ["Ga", 0.5, 0.0, 0.1122], ["Ga", 0.6667, 0.3333, 0.1122], ["Ga", 0.8333, 0.6667, 0.1122], ["Ga", 0.8333, 0.1667, 0.1122], ["N", 0.1667, 0.6667, 0.1261], ["N", 0.3333, 1.0, 0.1261], ["N", 0.1667, 0.1667, 0.1261], ["N", 0.3333, 0.5, 0.1261], ["N", 0.5, 0.8333, 0.1261], ["N", 0.5, 0.3333, 0.1261], ["N", 0.6667, 0.6667, 0.1261], ["N", 0.8333, 1.0, 0.1261], ["N", 0.6667, 0.1667, 0.1261], ["N", 0.8333, 0.5, 0.1261], ["N", 0.0, 0.8333, 0.1261], ["N", 1.0, 0.3333, 0.1261], ["Ga", 0.1667, 0.6667, 0.1684], ["Ga", 0.3333, 1.0, 0.1684], ["Ga", 0.1667, 0.1667, 0.1684], ["Ga", 0.3333, 0.5, 0.1684], ["Ga", 0.5, 0.8333, 0.1684], ["Ga", 0.5, 0.3333, 0.1684], ["Ga", 0.6667, 0.6667, 0.1684], ["Ga", 0.8333, 1.0, 0.1684], ["Ga", 0.6667, 0.1667, 0.1684], ["Ga", 0.8333, 0.5, 0.1684], ["Ga", 0.0, 0.8333, 0.1684], ["Ga", 1.0, 0.3333, 0.1684], ["N", 0.0, 0.5, 0.1822], ["N", 0.1667, 0.8333, 0.1822], ["N", 0.0, 0.0, 0.1822], ["N", 0.1667, 0.3333, 0.1822], ["N", 0.3333, 0.6667, 0.1822], ["N", 0.3333, 0.1667, 0.1822], ["N", 0.5, 0.5, 0.1822], ["N", 0.6667, 0.8333, 0.1822], ["N", 0.5, 0.0, 0.1822], ["N", 0.6667, 0.3333, 0.1822], ["N", 0.8333, 0.6667, 0.1822], ["N", 0.8333, 0.1667, 0.1822], ["Ga", 0.0, 0.5, 0.2245], ["Ga", 0.1667, 0.8333, 0.2245], ["Ga", 0.0, 0.0, 0.2245], ["Ga", 0.1667, 0.3333, 0.2245], ["Ga", 0.3333, 0.6667, 0.2245], ["Ga", 0.3333, 0.1667, 0.2245], ["Ga", 0.5, 0.5, 0.2245], ["Ga", 0.6667, 0.8333, 0.2245], ["Ga", 0.5, 0.0, 0.2245], ["Ga", 0.6667, 0.3333, 0.2245], ["Ga", 0.8333, 0.6667, 0.2245], ["Ga", 0.8333, 0.1667, 0.2245], ["N", 0.1667, 0.6667, 0.2383], ["N", 0.3333, 1.0, 0.2383], ["N", 0.1667, 0.1667, 0.2383], ["N", 0.3333, 0.5, 0.2383], ["N", 0.5, 0.8333, 0.2383], ["N", 0.5, 0.3333, 0.2383], ["N", 0.6667, 0.6667, 0.2383], ["N", 0.8333, 1.0, 0.2383], ["N", 0.6667, 0.1667, 0.2383], ["N", 0.8333, 0.5, 0.2383], ["N", 0.0, 0.8333, 0.2383], ["N", 1.0, 0.3333, 0.2383], ["H", 0.3333, 1.0, 0.2604], ["H", 0.1667, 0.1667, 0.2604], ["H", 0.3333, 0.5, 0.2604], ["H", 0.5, 0.8333, 0.2604], ["H", 0.6667, 0.6667, 0.2604], ["H", 0.6667, 0.1667, 0.2604], ["H", 0.8333, 0.5, 0.2604], ["H", 0.0, 0.8333, 0.2604], ["H", 1.0, 0.3333, 0.2604], ["O", 0.1329, 0.6807, 0.9107], ["Ta", 0.7557, 0.2648, 0.8826], ["Ta", 0.9493, 0.2358, 0.7655], ["O", 0.0875, 0.2261, 0.9077], ["Ta", 0.888, 0.7796, 0.8289], ["O", 0.312, 0.3394, 0.7099], ["Sc", 0.1698, 0.1626, 0.9427], ["O", 0.54, 0.7808, 0.8574], ["O", 0.1687, 0.3297, 0.6465], ["O", 0.9036, 0.5506, 0.7502], ["O", 0.5803, 0.5098, 0.9109], ["O", 0.3927, 0.2084, 0.7466], ["O", 0.6666, 0.8568, 0.9597], ["Sc", 0.021, 0.3572, 0.8276], ["O", 0.4846, 0.7748, 0.7772], ["O", 0.117, 0.5336, 0.8517], ["O", 0.6678, 0.3462, 0.6449], ["O", 0.3353, 0.8457, 0.8538], ["Sc", 0.0054, 0.5917, 0.8765], ["O", 0.1403, 0.7968, 0.9599], ["O", 0.1238, 0.2757, 0.8472], ["Ta", 0.0083, 0.8551, 0.6741], ["O", 0.2658, 0.1611, 0.8528], ["Sc", 0.6474, 0.9897, 0.939], ["O", 0.5249, 0.1777, 0.6944], ["O", 0.1472, 0.5214, 0.6929], ["O", 0.9633, 0.1655, 0.8023], ["O", 0.011, 0.9721, 0.6454], ["O", 0.1268, 0.4421, 0.7894], ["Ta", 0.2132, 0.8602, 0.8233], ["O", 0.3386, 0.8331, 0.6874], ["O", 0.7259, 0.7703, 0.8074], ["Ta", 0.5671, 0.7842, 0.813], ["O", 0.7689, 0.6729, 0.8597], ["O", 0.6084, 0.2997, 0.8065], ["O", 0.0377, 0.6824, 0.6942], ["O", 0.9332, 0.9529, 0.8439], ["O", 0.6312, 0.3134, 0.9021], ["O", 0.0468, 0.5195, 0.6435], ["Sc", 0.0883, 0.1062, 0.8227], ["O", 0.2254, 0.7393, 0.7988], ["O", 0.166, 0.8256, 0.6458], ["Sc", 0.3224, 0.3218, 0.6667], ["O", 0.324, 0.4821, 0.883], ["O", 0.9931, 0.3699, 0.7361], ["O", 0.1751, 0.9781, 0.6919], ["O", 0.3127, 0.66, 0.9606], ["O", 0.6184, 0.4548, 0.7599], ["O", 0.3774, 0.6157, 0.8189], ["Ta", 0.5083, 0.3507, 0.939], ["O", 0.5211, 0.0312, 0.6465], ["Ta", 0.1903, 0.6757, 0.6669], ["Ta", 0.7613, 0.4485, 0.7796], ["Ta", 0.2359, 0.2912, 0.8815], ["O", 0.8392, 0.6016, 0.8043], ["Ta", 0.2876, 0.6117, 0.7784], ["O", 0.4795, 0.9744, 0.9593], ["O", 0.3507, 0.1899, 0.9613], ["O", 0.0771, 0.9088, 0.8069], ["O", 0.6979, 0.0711, 0.8945], ["O", 0.9811, 0.486, 0.9597], ["O", 0.4867, 0.4713, 0.9625], ["O", 0.11, 0.2139, 0.7549], ["Sc", 0.0109, 0.328, 0.6713], ["O", 0.3408, 0.2524, 0.9099], ["O", 0.3587, 0.5035, 0.7597], ["O", 0.8515, 0.3191, 0.7908], ["Ta", 0.4238, 0.239, 0.8253], ["Sc", 0.5332, 0.8521, 0.6726], ["O", 0.3441, 0.6889, 0.6448], ["Ta", 0.6957, 0.212, 0.67], ["Sc", 0.3187, 0.6281, 0.8601], ["Ta", 0.035, 0.5537, 0.7246], ["O", 0.6291, 0.8223, 0.7061], ["O", 0.951, 0.148, 0.6913], ["Sc", 0.6866, 0.1729, 0.8173], ["O", 0.4557, 0.8683, 0.905], ["O", 0.8562, 0.6817, 0.6482], ["Sc", 0.3497, 0.017, 0.6726], ["O", 0.8529, 0.6596, 0.9628], ["O", 0.0465, 0.7556, 0.8487], ["O", 0.6584, 0.8395, 0.6457], ["O", 0.6941, 0.2755, 0.7478], ["O", 0.6842, 0.0532, 0.6899], ["O", 0.362, 0.0449, 0.8151], ["O", 0.8207, 0.0648, 0.7477], ["Ta", 0.3003, 0.3169, 0.7497], ["O", 0.1438, 0.313, 0.9619], ["O", 0.865, 0.5946, 0.9063], ["Ta", 0.5298, 0.9445, 0.8692], ["Ta", 0.9785, 0.6384, 0.9407], ["O", 0.6424, 0.3346, 0.9604], ["Sc", 0.9934, 0.3165, 0.9389], ["Ta", 0.6752, 0.4979, 0.8795], ["O", 0.3354, 0.1677, 0.6469], ["Ta", 0.8027, 0.9869, 0.7093], ["O", 0.8921, 0.8745, 0.7009], ["O", 0.637, 0.4593, 0.7027], ["O", 0.8339, 0.2342, 0.8469], ["O", 0.9234, 0.3676, 0.9024], ["O", 0.1998, 0.648, 0.7458], ["O", 0.5671, 0.1317, 0.8561], ["Sc", 0.6789, 0.5202, 0.6639], ["O", 0.8022, 0.4394, 0.8604], ["O", 0.6137, 0.9696, 0.8215], ["O", 0.8236, 0.1664, 0.9577], ["O", 0.8414, 0.3533, 0.6903], ["Sc", 0.3103, 0.7994, 0.9387], ["O", 0.323, 0.2733, 0.7981], ["O", 0.834, 0.2133, 0.6435], ["Ta", 0.5702, 0.3058, 0.7283], ["O", 0.494, 0.4791, 0.6469], ["O", 0.522, 0.3944, 0.8526], ["O", 0.0279, 0.0021, 0.9607]]}, "definitions": "The barrier for holes is the channel's valence edge less the insulator's, and that for electrons is the insulator's conduction edge less the channel's. By our own rule, the glass's valence edge passes over one filled level for every 20 anions, which in oxides usually puts it 0.2 to 0.7 eV under the highest, and with nitrogen can put it further. Its conduction edge passes over up to as many empty levels that are spread over fewer than ten atoms.", "run_times": ["r²SCAN and HSE06 on the channel's crystal (4 atoms): 11 s on 16 vCPUs (Intel Xeon).", "melt, quench and vibrations of the glass with PET-MAD, 6 runs (99 atoms): 2,067 to 2,148 s each on 4 vCPUs (AMD EPYC).", "r²SCAN relaxation of the glass in the DFT code, 6 runs (99 atoms): 135 to 538 s each on 16 vCPUs (AMD EPYC, Intel Xeon).", "levels of the glass in the DFT code, once with HSE06 and twice with dielectric-dependent PBE0, 6 runs (99 atoms): 218 to 419 s each on 16 vCPUs (AMD EPYC).", "melt and quench of the insulator on the channel with PET-MAD, 10 runs (282 atoms): 587 to 1,859 s each on 16 vCPUs (AMD EPYC, Intel Xeon).", "r²SCAN relaxation of the stack in the DFT code, 10 runs (372 atoms): 340 to 882 s each on 16 vCPUs (AMD EPYC, Intel Xeon)."]}